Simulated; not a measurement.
{"formula": "Ge2SiAs3", "space_group": "C2/m", "property": "relaxed structure and formation energy", "method": {"name": "r²SCAN+rVV10", "program": "dft", "known_error": "On layered crystals in our tests, it missed measured formation enthalpies by 0.08 eV per atom and volumes by 1.9% on average. Its competing phases and elements may have used any of our builds. Put on one zero, their energies agreed within 0.13 meV per atom in nine of ten, but about one magnetic run in fifty ended in another state."}, "notes": ["A learned potential took the relaxation's first steps, and DFT finished it. No distortion of lower symmetry was looked for, except any that an order of spins or orbitals brings, so the crystal may be unstable against one.", "The hull is built from a list of measured and predicted phases of these elements, in the same method. Most of those were relaxed by a learned potential and then loosely by DFT, which in a few left the potential's cell as it was.", "A label such as Ge1 counts that element's sites, in the structure's order.", "Our list of phases has no other structure of this formula, so none was compared."], "caution": "Some of these results are doubtful; see the notes after them.", "values": {"formation_energy_eV_per_atom": -0.073, "energy_above_hull_meV_per_atom": 2, "cohesive_energy_eV_per_atom": 3.76, "band_gap_eV": 0.86, "gap_is_direct": false, "least_direct_gap_eV": 1.06, "density_g_per_cm3": 4.71, "volume_Å3_per_atom": 23.42, "magnetic_order": "none", "dimensions_of_bonding": 2, "is_polar": false, "nearest_neighbours_Å": {"Si–As": 2.37, "Ge–Si": 2.39, "Ge–As": 2.45, "Ge–Ge": 2.45}, "neighbours": {"Ge1": "1 Ge at 2.45 Å and 3 As (2 at 2.46 and 1 at 2.48 Å) [GeAs₃, with angles of 99 and 115°]", "Ge2": "1 Si at 2.39 Å and 3 As at 2.45 Å [GeSiAs₃ tetrahedron, angles 100 to 123°]", "Si": "3 As (1 at 2.37 and 2 at 2.39 Å) and 1 Ge at 2.39 Å [SiAs₃Ge tetrahedron, angles 102 to 117°]", "As1": "3 Ge (2 at 2.45 and 1 at 2.48 Å)", "As2": "2 Si at 2.39 Å and 1 Ge at 2.45 Å", "As3": "1 Si at 2.37 Å and 2 Ge at 2.46 Å"}, "shortest_distances_of_other_pairs_Å": {"Si–Si": 3.74}, "lowest_mixture_of_other_formulas": [{"formula": "GeAs", "space_group": "C2/m", "share_of_atoms": 0.5, "formation_energy_eV_per_atom": -0.056, "structure_is_from": "the Materials Project"}, {"formula": "GeSi2As3", "space_group": "C2/m", "share_of_atoms": 0.5, "formation_energy_eV_per_atom": -0.095, "structure_is_from": "OQMD"}], "energy_above_that_mixture_meV_per_atom": 2}, "structure": {"cell": {"a": 16.044, "b": 3.742, "c": 9.652, "beta": 104.11}, "sites": [["Ge", "4i", 0.0673, 0, 0.0931], ["Ge", "4i", 0.3684, 0, 0.5804], ["Si", "4i", 0.2604, 0, 0.7124], ["As", "4i", 0.0345, 0, 0.3311], ["As", "4i", 0.3354, 0, 0.319], ["As", "4i", 0.3435, 0, 0.9516]], "relaxed_in": "r²SCAN+rVV10", "before_relaxation": {"source": "a calculated one from the Open Quantum Materials Database", "space_group": "C2/m", "cell": {"a": 16.124, "b": 3.802, "c": 9.758, "beta": 103.46}, "sites": [["Ge", "4i", 0.0679, 0, 0.0934], ["Ge", "4i", 0.368, 0, 0.5799], ["Si", "4i", 0.2592, 0, 0.7131], ["As", "4i", 0.0345, 0, 0.3327], ["As", "4i", 0.3373, 0, 0.3176], ["As", "4i", 0.3415, 0, 0.9515]]}}, "notes_on_the_results": {"notes": ["Through its 3 As, each Ge shares corners with 4 Ge (Ge–As–Ge 94 to 100°) and 2 Si. Through its 3 As, Si shares corners with 4 Ge and 2 Si (Si–As–Si 103°).", "The strongest bonds, judged by their lengths, form layers, and the shortest contact between those is As–As at 3.58 Å.", "The formation energy is relative to diamond Ge, diamond Si and grey As.", "No moments survive from a start with parallel spins.", "The band gap is indirect, from the zone-boundary point k = (1, 0, −0.5) to a point near k = (0.96, 0.45, −0.49). The least direct gap lies at the zone-boundary point k = (1, 0, −0.5). Here k is in the reciprocal axes of the conventional cell.", "At its size, the gap in r²SCAN+rVV10 is typically 20 to 40% too narrow, by our tests, and can be under half the real one."]}, "run_times": {"relaxation_and_ground_state": ["The learned potential PET-MAD, first guess at the structure, which DFT may not use (12 atoms): 13 s on 4 vCPUs (AMD EPYC).", "r²SCAN+rVV10 single point (12 atoms, 36 k-points, spin-polarised): 16 s on 4 vCPUs (AMD EPYC).", "r²SCAN+rVV10 relaxation, 2 runs (12 atoms): 12 s (36 k-points, 9 steps) and 16 s (144 k-points, 6 steps) on 16 vCPUs (AMD EPYC).", "r²SCAN+rVV10 single point with band energies, 4 runs (12 atoms, 96 k-points): from 7 s (bands at 30 k-points) to 14 s (bands at 140 k-points) on 16 vCPUs (AMD EPYC), summing to 39 s.", "Together these used 20 vCPU-minutes."]}}